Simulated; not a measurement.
{"formula": "ScTiPd4", "space_group": "Cmcm", "property": "orbital make-up of the electronic states", "method": {"name": "r²SCAN, with Löwdin's projections of the states", "program": "our DFT code", "known_error": "In our tests on 61 crystals, our DFT code and VASP agreed within 0.05 eV on a centre and 1 point on a share nine times in ten, but another choice of orbitals often changes a share by 10 to 60% of itself, and typically moves a centre by 0.1 eV, or by 0.3 for an early metal's d and 0.7 for a metal's p."}, "notes": ["Our DFT code projects the states on free atoms' orbitals, made orthogonal by Löwdin's method, and our own script averages over energy, so counts and shares are approximate.", "A shell's centre is the mean energy of the middle 80% of its filled states, over all its element's atoms, and its marks are the means around their 10% and 90% points. Its count includes its share of the bonds, so a formally empty shell has one too.", "Energies are from the Fermi level, and states are counted down to −12 eV, or −17 for Sc 3d and Ti 3d. A shell may have gaps between its marks, so its centre is a mean and needn't be a level. Weight in a distant band can pull a mark far out, and the centre too.", "Densities of states are of both spins, and are converged to about 5%, except beside narrow peaks and in dips. Those at the Fermi level are averaged over about 0.1 eV, so beside a steep edge they take in its tail.", "The rest of the states lies in shells that aren't named, such as most elements' outer s, or in no orbital, as between the atoms. Most metals' empty p shells aren't projected on, so their neighbours' counts and shares take in part of that weight.", "The d shell of Sc is wide enough to take in part of the neighbours' states, so its weight in the filled states and at the Fermi level can be too high."], "structure": {"cell": {"a": 4.084, "b": 12.259, "c": 7.551}, "sites": [["Sc", "4c", 0, 0.1836, 0.25], ["Ti", "4c", 0, 0.4796, 0.25], ["Pd", "4a", 0, 0, 0], ["Pd", "4c", 0, 0.8395, 0.25], ["Pd", "8f", 0, 0.3426, 0.5154]], "relaxed_in": "r²SCAN", "starting_structure": "a calculated one from the Alexandria database"}, "values": {"filled_shells": {"Sc 3d": {"electrons_per_atom": 1.7, "centre_eV": -2.83, "lower_mark_eV": -5.1, "upper_mark_eV": -0.4}, "Ti 3d": {"electrons_per_atom": 2.7, "centre_eV": -2.58, "lower_mark_eV": -5.1, "upper_mark_eV": -0.3}, "Pd 4d": {"electrons_per_atom": 9.3, "centre_eV": -3.65, "lower_mark_eV": -5.2, "upper_mark_eV": -2.0}}, "states_at_the_fermi_level_per_eV_per_atom": 0.54, "mean_states_per_eV_per_atom_in_ranges_from_the_fermi_level": {"−1.5 to 0 eV": 0.46, "−0.3 to 0 eV": 0.42, "0 to 0.3 eV": 0.77, "0 to 1.5 eV": 1.04}, "shares_at_the_fermi_level_percent": {"Ti 3d": 39, "Pd 4d": 19, "Sc 3d": 18, "the rest": 24}, "states_at_the_fermi_level_per_eV_per_atom_of_its_element": {"Sc 3d": 0.59, "Ti 3d": 1.25, "Pd 4d": 0.16}}, "ground_state": {"method": "r²SCAN", "program": "our DFT code", "energy_above_hull_meV_per_atom": 45, "magnetic_order": "none"}, "notes_on_the_results": {"notes": ["Within 1.5 eV of the Fermi level the density of states, per eV and atom and averaged over about 0.1 eV, is highest (1.40) at +0.55 eV. Within 1.5 eV of the Fermi level it is lowest (0.32) at −0.30 eV."]}, "run_times": {"this_property": ["Our DFT code, r²SCAN single point with density of states (12 atoms, 405 k-points, 2,601-point k-mesh for the density of states): 28 s on 16 vCPUs (AMD EPYC)."]}}